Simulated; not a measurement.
{"formula": "Hf5MnFe4", "space_group": "P4/mmm", "property": "magnetocrystalline anisotropy and orbital moments", "method": {"name": "r²SCAN with spin–orbit coupling, in the projected form, by second variation, summed by tetrahedra", "program": "dft", "known_error": "On 20 ferromagnetic metals in our tests, given their measured structures and orders, it had the measured easy direction for 16 and the anisotropy constant within a factor of two for 10, but another order can reverse its sign. r²SCAN has no unique form for spins that can tilt. On 60 random magnets with small cells, in the DFT code but with smearing, older PAW data and coarser k-meshes, the spin–orbit part in its multicollinear form, which we trust less, differed from the projected form's by a median of 21%, and had the other sign for 6. In the projected form, second variation came within 10% of self-consistent runs for 56 of the 58 of those that had both."}, "notes": ["With so heavy an element, second variation can be a third off a self-consistent result.", "The anisotropy is for 0 K, and includes the dipolar energy. We haven't tested the orbital moments against measurements.", "The remaining notes are on the crystal's structure and ground state.", "r²SCAN puts the magnetic metals Cr, Fe and Co too low in energy beside many of their compounds, so one that has been made can seem unstable, most of all where that element is among its competing phases.", "r²SCAN can give a metal moments that are too large, or that the real one lacks, and can choose the wrong order."], "values": {"anisotropy_constant_MJ_per_m3": 3.82, "anisotropy_energy_meV_per_magnetic_atom": 0.75, "easy_axis": "c", "direction_is_clear_of_the_k_point_error": true, "orbital_moments_μB": {"spins along c": {"Hf2": 0.0, "Hf3": -0.01, "Mn": -0.041, "Fe1": 0.013, "Fe2": 0.012}, "spins along a": {"Hf2": -0.003, "Hf3": -0.016, "Mn": -0.031, "Fe1": 0.005, "Fe2": 0.004}}}, "structure": {"cell": {"a": 3.163, "c": 15.789}, "sites": [["Hf", "1a", 0, 0, 0], ["Hf", "2g", 0, 0, 0.1962], ["Hf", "2g", 0, 0, 0.3921], ["Mn", "1d", 0.5, 0.5, 0.5], ["Fe", "2h", 0.5, 0.5, 0.0987], ["Fe", "2h", 0.5, 0.5, 0.2962]], "relaxed_in": "r²SCAN", "starting_structure": "a calculated one from the Alexandria database"}, "ground_state": {"method": "r²SCAN", "program": "dft", "energy_above_hull_meV_per_atom": 77, "magnetic_order": "antiferromagnetic"}, "notes_on_the_results": {"notes": ["In the calculated order, spins are opposed in all of the Fe1–Fe1 pairs at 3.12 Å and in all of the Fe1–Fe2 pairs at 3.12 Å. An element's sites are numbered as they come in the structure. The real crystal's pattern can be another.", "Spin–orbit coupling is added to the collinear state by second variation. In r²SCAN the spin moments within atomic spheres are Hf3 ±0.07, Mn ±2.92, Fe1 ±1.13, Fe2 ±1.19 μB. The magnetic atoms are taken to be those of Mn, Fe1 and Fe2.", "The easy axis is c. Spins at right angles to it, along a, cost 0.75 meV per magnetic atom more, so K = 3.82 MJ/m³, to within about 0.16 from the k-points and how they are summed.", "In meV per magnetic atom, the energy along a less that along c is made of +0.72 from spin–orbit coupling in second variation with smearing, +0.06 from removing the smearing and −0.02 from the dipolar fields between the atoms (without a sample's shape). Half the change in each element's spin–orbit energy is Hf +0.61, Mn −0.02, Fe +0.07. That splits what two elements cause together equally between them, and would add up to the first part if second order were exact.", "Orbital moments are means over a site's atoms, projected on orthogonalised (Löwdin) atomic orbitals, in second variation, and positive where parallel to the atom's spin.", "The dipolar part is summed over the spin density of the run without spin–orbit coupling. It leaves out each atom's field on itself, taking an atom to be all the points that lie nearest to it.", "In its projected form, r²SCAN sees the spin density only along the direction that is being tested, so a tilt of the spins away from that direction has no exchange field.", "The finest k-mesh has 1,296 points. The directions' energies are summed on it by tetrahedra, which have no smearing but converge more slowly with the k-mesh. The density, the spin and orbital moments and the elements' shares have a Gaussian smearing of 0.1 eV. The PAW data and the cutoff, of 561 eV, are the defaults of the DFT code."]}, "run_times": {"this_property": ["r²SCAN single point (20 atoms, 162 k-points, spin-polarised): 64 s on 16 vCPUs (Intel Xeon).", "NumPy and SciPy, dipolar sum over the spin density: 7 s on 16 vCPUs (Intel Xeon).", "r²SCAN single point with force-theorem magnetic anisotropy, continued from the converged state, 2 runs (20 atoms, 162 k-points, spin-polarised): 2.5 min and 5.8 min (1,296-point k-mesh for the non-self-consistent bands) on 16 vCPUs (Intel Xeon).", "Together these used 2.5 vCPU-hours."]}}